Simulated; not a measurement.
{"formula": "NbS", "space_group": "I4_1md", "property": "plasma frequency and Fermi velocity", "method": {"name": "r²SCAN", "program": "The DFT code and BoltzTraP2 26.3.1", "known_error": "In our tests on 28 metals, its plasma frequencies missed the measured ones by 13% in the median and were mostly too high, most of all in the magnets Fe and FeSn, at 1.7 and 2.6 times the measured."}, "notes": ["BoltzTraP2 interpolated the bands from 712 irreducible k-points. The sums over the Fermi surface are at 300 K, without spin–orbit coupling. The plasma frequency is Drude's, unscreened. All electrons are taken to have one mean free path λ, which isn't calculated. Correlations that make electrons heavier are left out."], "structure": {"cell": {"a": 3.323, "c": 11.313}, "sites": [["Nb", "4a", 0, 0, 0], ["S", "4a", 0, 0, 0.4209]], "relaxed_in": "r²SCAN", "starting_structure": "a calculated one from the Alexandria database"}, "values": {"plasma_frequency_eV": 4.88, "rms_fermi_velocity_1e5_m_per_s": 5.24, "resistivity_times_mean_free_path_1e-16_ohm_m2": 11.3, "lowest_plasma_frequency_eV": 3.88, "highest_plasma_frequency_eV": 5.31, "resistivity_times_mean_free_path_along_best_axis_1e-16_ohm_m2": 9.69, "resistivity_times_mean_free_path_along_worst_axis_1e-16_ohm_m2": 16.8}, "ground_state": {"method": "r²SCAN", "program": "dft", "energy_above_hull_meV_per_atom": 71, "magnetic_order": "none"}, "notes_on_the_results": {"notes": ["The plasma frequency is 5.31 eV in the ab plane and 3.88 along c, with a root mean square of 4.88. On their own k-mesh, these sums have 0.52 states per eV and atom at the Fermi level.", "The resistivity times λ is 9.69 × 10⁻¹⁶ Ω m² in the ab plane and 16.8 along c, with a harmonic mean of 11.3."]}, "run_times": {"this_property": ["r²SCAN single point with band energies, 5 runs (4 atoms, 800 k-points): from 10 s (bands at 108 k-points) to 17 s (bands at 320 k-points) on 4 vCPUs (AMD EPYC), summing to 72 s.", "BoltzTraP2, band interpolation and Boltzmann transport, 3 runs (4 atoms, 3 bands): from 5 s (108 irreducible k-points) to 7 s (712 irreducible k-points) on 4 vCPUs (AMD EPYC), summing to 17 s.", "Together these used 5.9 vCPU-minutes."]}}